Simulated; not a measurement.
{"step": "CCN* → C2* + N*", "face": "TaSi₂(10-12)", "about": "Part of a survey of atoms and small clusters of C, B, Si and P, some with N or O, which a precursor or co-reactant might leave in the thermal atomic layer deposition of TaSi2 on itself. The slab was cut from the crystal at rev-vdW-DF2's lattice (a = 4.800, c = 6.586 Å), and is 7.6 Å thick, with its lowest 52% of atoms held and Si outermost. In rev-vdW-DF2 it had the lowest surface energy of 24 endings of 6 low-index faces that aren't polar, each in its smallest cell, at chemical potentials midway between those of the film's equilibria with its two neighbouring solids. In rev-vdW-DF2's tests of this slab with Cl, CO and an adatom, a finer k-mesh than the energies' moved an energy of adsorption by up to 0.009 eV (0.6%), a wider cell (where the site was the same) by 0.01 eV (0.7%), and more held layers by 0.06 eV (3.8%), where the percentages are of those energies' mean size.", "method": "Plane-wave PAW DFT in our DFT code. rev-vdW-DF2 made the structures and vibrations, from starts that learned potentials proposed, and r²SCAN+rVV10, optB88-vdW and RPBE are single points on those structures. optB88-vdW is close kin to rev-vdW-DF2, so their agreement shows little, and RPBE has no dispersion, so it binds large fragments too weakly. A star marks what is adsorbed. Each fragment is alone in its cell on a clean face, where a film that grows is crowded and rough. Energies are electronic, with no zero-point energy unless they say so. The slab is Ta27Si60, with its lowest 45 atoms held, in a cell of 1.53 nm² by 22.5 Å, with a dipole correction. Its k-mesh is 2×2 shifted for structures and 3×3 shifted for energies, which are extrapolated from a Gaussian smearing of 0.2 eV. Each energy had a search for lower electronic states. rev-vdW-DF2's also tested for a magnet, and the other methods have spin only where it found one. Wavenumbers are with the slab held still, so by the reduced mass the stretch of a bond to one of its atoms is too low, by up to about half where that atom is much the lighter. Reactants and products are each at their lowest found, and apart, from runs that aren't among those timed here. Atoms count as bonded within 1.22 times the sum of their covalent radii plus 0.1 Å, and hollows of different stacking aren't told apart.", "search": "The learned potential PET-MAD began 18 scans and 40 guesses with the bonds half made, and refined the lowest, which it also tried at 24 other places. Another learned potential climbed from 32 copies of the lowest tops. DFT tried 2 of the lowest paths, and a lower one may exist. Moves between sites and conformers are taken to be faster than the step. One calculator jumped between all these structures, which is the likely cause of any warning on its trajectory's energy.", "known_errors": ["Against 15 barriers of small molecules on Ru, Rh, Ir and NiAl, derived from measurements (three are those of functionals that match molecular beams, one of them RPBE), the mean absolute error was 0.41 eV (46% of the mean size) in rev-vdW-DF2, 0.50 (55%) in r²SCAN+rVV10, 0.35 (39%) in optB88-vdW and 0.16 (18%) in RPBE. On average rev-vdW-DF2 put the 7 from the gas 0.56 eV (77%) too low, the 5 splittings on the surface 0.29 eV (31%) too low and the 3 recombinations 0.28 eV (22%) too high. In rev-vdW-DF2, 29 differences between them of over 0.2 eV (0.87 on average) were 58% off, and 86% had the right sign. So rev-vdW-DF2 missed our pass mark (0.2 eV and 25%, with differences under 50% off and 85% right in sign). RPBE met it. Trends between faces are barely tested. No measured case had a halogen, a precursor or a large ligand, or was on Mo or a silicide.", "No measured case had B, Si, P, a bare cluster or a C–C scission, and the error in an energy of formation grows with each atom.", "A random 162 steps were searched again on PET-MAD alone, about three times as hard and from another seed. In rev-vdW-DF2 its top was over 0.1 eV lower (about 14% of a typical barrier) in 24, and that much higher in 11. Only 10 of the lower ones were converged saddles that lead to the products, and those were at most 0.5 eV lower.", "As a test of the program alone, VASP made r²SCAN+rVV10 single points on the same structures for 1099 steps of smaller fragments without spin. Its barriers differed from our DFT code's by a mean 0.004 eV (0.6% of their mean size), and by at most 0.03."], "outcome": "The top is a saddle that was converged on DFT's forces, with a negative curvature along its mode. DFT relaxations from its two sides gave the structures before and after it. Those could stop at 0.05 eV/Å, so either may be a shelf and no true minimum.", "top_above_the_reactants_eV": {"rev-vdW-DF2": 1.18, "r²SCAN+rVV10": 1.33, "optB88-vdW": 1.17, "RPBE": 1.23, "range": "0.16 eV, 13% of their mean size (0.16 eV without RPBE)"}, "reaction_energy_eV": {"rev-vdW-DF2": -0.33, "r²SCAN+rVV10": -0.17, "optB88-vdW": -0.38, "RPBE": -0.27, "range": "0.21 eV, 73% of their mean size (0.21 eV without RPBE)", "signs": "agree"}, "rates": {"about": "By transition-state theory, at kT/h over the highest in free energy of the top and the two sides, with no tunnelling, diffusion or count of equivalent paths. Where two fragments meet, a constant is per site, and is to be multiplied by both coverages. The adsorbate's atoms vibrate harmonically on a rigid slab, with imaginary modes and those under 50 cm⁻¹ raised to that, which understates the entropy of what is loosely bound.", "°C": [200, 300, 400], "forward": {"rev-vdW-DF2_zero_point_change_to_the_top_eV": -0.07, "rev-vdW-DF2_prefactor_over_the_top_at_300_°C_per_s": "4.8e+12", "log10_rate_constant_per_s": {"rev-vdW-DF2": [0.8, 2.9, 4.4], "r²SCAN+rVV10": [-0.7, 1.6, 3.3], "optB88-vdW": [0.9, 3.0, 4.5], "RPBE": [0.3, 2.5, 4.0], "range": [1.6, 1.4, 1.2], "range_without_RPBE": [1.6, 1.4, 1.2]}}, "backward": {"rev-vdW-DF2_zero_point_change_to_the_top_eV": -0.02, "rev-vdW-DF2_prefactor_over_the_top_at_300_°C_per_s": "9.7e+12", "log10_rate_constant_per_s": {"rev-vdW-DF2": [-3.0, -0.1, 1.8], "r²SCAN+rVV10": [-2.8, 0.0, 1.9], "optB88-vdW": [-3.4, -0.5, 1.5], "RPBE": [-2.8, 0.0, 1.9], "range": [0.6, 0.5, 0.4], "range_without_RPBE": [0.6, 0.5, 0.4]}}}, "in_rev-vdW-DF2": {"apart": {"CCN*": "C to 1 Si and 2 Ta; C to 1 Ta; N to 1 Si and 1 Ta", "C2*": "C to 1 Si and 2 Ta; C to 2 Si and 1 Ta", "N*": "N to 1 Si and 2 Ta"}, "along_the_path": {"before": {"eV_against_the_top_on_the_structures_mesh": -0.83, "parting_C2–N3_Å": 1.35, "bonded": "C to 1 Si and 2 Ta; C to 2 Ta; N to 1 Si and 1 Ta"}, "top": {"eV_against_the_top_on_the_structures_mesh": 0.0, "parting_C2–N3_Å": 1.83, "bonded": "C to 1 Si and 2 Ta (×2); N to 2 Si and 1 Ta"}, "after": {"eV_against_the_top_on_the_structures_mesh": -0.77, "parting_C2–N3_Å": 2.83, "bonded": "C to 1 Si and 2 Ta; C to 1 Si and 1 Ta; N to 2 Si and 1 Ta"}}, "at_the_top": {"bonds_to_the_slab_Å": {"C1–Si(s)": [1.87], "C1–Ta(s)": [2.21, 2.41], "C2–Si(s)": [2.04], "C2–Ta(s)": [2.47, 2.54], "N3–Si(s)": [1.78, 1.88], "N3–Ta(s)": [2.23]}, "own_bonds_Å": {"C1–C2": 1.36, "C2–N3": 1.83}, "bader_charge_e": -3.44, "bader_charges_e": {"C1": -1.17, "C2": -0.55, "N3": -1.72}, "work_function_eV": {"clean": 4.94, "with_it": 4.86}, "d_band_centre_of_the_bonded_atoms_when_clean_eV": 0.59, "largest_move_of_a_slab_atom_Å": 0.72, "wavenumbers_cm-1": "465i 312 355 417 435 484 539 670 1336", "structure_Å": "C1 0.00 0.00 0.11; C2 0.30 1.32 0.26; N3 -1.13 2.46 0.15; Ta(s) -1.28 1.08 -1.61; Ta(s) 1.73 -0.14 -1.25; Si(s) -1.34 -1.28 -0.12; Si(s) 2.04 2.30 -0.22; Si(s) -0.47 3.88 -0.69; Si(s) -3.00 2.35 0.09"}}, "notes_on_the_results": {"doubts": ["CCN* moves an atom of the slab by 0.92 Å, so it doesn't simply lie on the face as that was cut.", "N* moves an atom of the slab by 0.77 Å, so it doesn't simply lie on the face as that was cut."]}, "run_times": ["a search for a fragment's poses with the learned potential PET-MAD (90 atoms): 634 s on 16 vCPUs (Intel Xeon).", "a search for a step's saddles with the learned potential PET-MAD (90 atoms): 1,023 s on 16 vCPUs (AMD EPYC).", "rev-vdW-DF2 search for a saddle and its ends in our DFT code, with the learned potential PET-MAD choosing the steps (90 atoms): 1,945 s on 16 vCPUs (Intel Xeon).", "rev-vdW-DF2 relaxation of a slab in our DFT code (87 atoms): 36 s on 16 vCPUs (AMD EPYC).", "rev-vdW-DF2 single point on a slab in our DFT code, with a search for lower electronic states, 3 runs (87 to 90 atoms): 24 to 310 s each on 16 vCPUs (AMD EPYC).", "r²SCAN+rVV10 single point on a slab in our DFT code, with a search for lower electronic states, 2 runs (87 to 90 atoms): 109 to 723 s each on 16 vCPUs (AMD EPYC, Intel Xeon).", "optB88-vdW single point on a slab in our DFT code, with a search for lower electronic states, 2 runs (87 to 90 atoms): 45 to 80 s each on 16 vCPUs (AMD EPYC).", "RPBE single point on a slab in our DFT code, with a search for lower electronic states, 2 runs (87 to 90 atoms): 39 to 45 s each on 16 vCPUs (AMD EPYC).", "searches for saddles and their ends with a learned potential, and not DFT (90 atoms): 5 s on one shared H100.", "rev-vdW-DF2 force constants of an adsorbate by finite differences in our DFT code (90 atoms): 450 s on 16 vCPUs (Intel Xeon)."]}